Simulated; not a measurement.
{"defect": "a vacancy of O", "passivant": "F", "place": "3.1 Å into the amorphous HfO₂ from interface 1, monolayer MoS₂ under amorphous HfO₂", "stack": "amorphous HfO₂ on monolayer MoS₂", "series": ["the passivants of one O vacancy (at O166, a vacancy of O) in a stack of amorphous HfO₂ on monolayer MoS₂, by the passivant", "F at the O vacancy of amorphous HfO₂ in a stack of amorphous HfO₂ on monolayer MoS₂, by its depth at interface 1, monolayer MoS₂ under amorphous HfO₂"], "model": "The clean cell has 198 atoms and is 12.7 × 11.0 Å in the plane. It repeats 6 Å of monolayer MoS₂ and 13 Å of amorphous HfO₂, with no vacuum. The periodic stack alternates unstrained monolayer MoS₂ with amorphous HfO₂, whose outermost O atoms are 11 Å apart, across van der Waals gaps. One S atom has a weak bond of 2.9 Å to an exposed Hf. The oxide's faces have 2.9 hydroxyl groups per nm². The oxide was melted and quenched alone, between flat walls, on the learned potential NEP89, and then annealed on the learned potential PET-MAD, while a restraint kept the film from polarising along the normal. This one was chosen from 8 that r²SCAN+rVV10 relaxed, by their energies, gaps, built-in fields and odd coordinations. r²SCAN+rVV10 aged it by keeping whichever of 252 local disturbances lowered it without ordering the glass further, and relaxed its atoms and its period. It is one model of many possible local structures.", "method": "Plane-wave PAW DFT in our DFT code, with waves that fade out about a cutoff of 510 eV and end at 561, the one k-point (¼, ¼, ¼) and 0.01 eV of Gaussian smearing. The meta-GGA r²SCAN and the screened hybrid HSE06 each relaxed all the atoms, at a fixed lattice. In this stack r²SCAN has rVV10 and HSE06 has D3(BJ), and the others have no dispersion. In the model that corrects for periodic images, the sheet has its bulk crystal's permittivities over one layer's spacing, and a further 0.6 Å of vacuum, with smoothed edges, parts it from the insulator on each side. That width was fitted to the far atoms' potentials in 58 charged states of such stacks with glasses, and in five with h-BN. The learned potential PET-MAD, which knows no charge, relaxed 34 starts of the bare defect and 44 with the passivant, and proposed their forms. Rough neutral single points, and then the relaxed states' orbitals, suggested which charges could be stable with the Fermi level between about -0.8 and 3.7 eV on HSE06's scale below. No charge past ±4 was tried, nor past ±2 in a cell that differs from the clean one only by an O atom or an added H. r²SCAN relaxed the likeliest forms, and any that were built by rule, with the charge +2, +1 or 0 when bare and +1 or 0 with the passivant. In each charge that the bare defect or the passivated one held, it also relaxed any new form among the lowest two that another learned potential found from those forms and 32 or more distortions. For the bare and the passivated defect that search had two rounds, whose starts and forms are counted together, repeats included. The second had more and other distortions, and handed up to twice as many forms to r²SCAN. HSE06 relaxed the lowest of them, and further starts. Each charge's lowest state was then solved again with a free spin and a search for lower electronic states. A charge counts only if it stays at the defect, and its periodic images are removed by this study's own solution of Komsa and Pasquarello's model for layered dielectrics. The single points are only of the charges that HSE06 holds. So small a cell can't show a shallow level. A layer's band edges are calculated apart, in the same functional on a k-mesh, and lined up by the potential at its inner atoms. They are the bulk material's, and lack a thin layer's confinement, though a monolayer's are those of the lone sheet. A crystal's have r²SCAN's shift from spin–orbit coupling, which nothing else has, and a glass's lie in the tails of its bands. No energy has vibrations or temperature.", "known_errors": "Against 10 measured activation energies of H₂'s reaction with dangling bonds and of the H's loss, with zero-point terms, HSE06 was 0.35 eV off on average (16% of their size). That missed our marks, but beat predicting no change between like cases. The others' mean misses were: HISS 0.36 eV (17%), r²SCAN 0.39 eV (18%). At the Si and Ge of a channel, its barriers counted from H₂ in the gas were on average 0.33 eV too low (21%), and its energies to free an H atom 0.48 eV too high (18%). Some of the measured barriers count from H₂ dissolved in the oxide, which could move that first error by 0.1 eV (6%) either way. Those are all in Si, SiGe, SiC or SiO₂, and no other material's, passivant's or step's energy was checked. r²SCAN's anharmonic X–H stretches were on average 2.6% from 12 measured ones, some of them on free surfaces. That failed our check, as it did no better between like cases than predicting no change. Against 10 measured levels of dangling bonds at Si and SiC under SiO₂, HSE06 was 0.58 eV off on average (28% of the gap). That failed our check, as it did no better between like cases than predicting no change. On Si its +1/0 levels were on average 0.31 eV too low (28%), and its 0/−1 levels 0.13 eV too high (12%). On SiC those of a C adatom over a second-layer C, which may not be the measured centre, were 2.01 eV too high (62%). Against 46 measured levels of main-group defects in bulk crystals, placed in the middle of such stacks' channels, HSE06 gave a value for 43, and was 0.13 eV off on average (7% of the gap). That missed our marks, but beat predicting no change between like cases. Against 24 measured levels of transition metals placed likewise, HSE06 was 0.18 eV off on average (13% of the gap). That passed our check. Against 9 measured levels in insulators, which are less surely assigned, HSE06 gave a value for 7, and was 0.54 eV off on average (8% of the insulator's calculated gap), mostly too low. That missed our marks, but beat predicting no change between like cases. Against 36 measured valence offsets at insulators, HSE06 was 0.73 eV off on average (36% of their size), mostly too low. That missed our marks, but beat predicting no change between like cases. HSE06's isotropic hyperfine couplings were a median of 22% from 9 measured ones. That missed our marks, but beat predicting no change between like cases. A 4×4 k-mesh moved r²SCAN's formation energies of seven defects by up to 0.03 eV (about 1%) in a stack on Si that is 12 Å wide, and a Si vacancy's by 0.18 eV (about 5%) in one of 11 Å. The search for forms had one round unless the method says two, and it can miss a lower one, above all in a glass. After one round, a harder search put some charge over 0.1 eV lower in r²SCAN in 18 of 70 random defects, by 0.55 eV on average (19% of those formation energies) and up to 1.3. After two, a third round did so in 8 of 50 others, by 0.47 eV on average (23% of those formation energies) and up to 1.0. A state with fewer than two unpaired electrons had our DFT code's light search for lower electronic states, and its standard one lowered none of 180 such states. In 139 defects, VASP's r²SCAN levels on the same structures differed by 0.02 eV on average (0.8% of the first layer's HSE06 gap). In 73 cases drawn at random, a wider search from another seed found a passivated form over 0.1 eV lower in r²SCAN for 21, by up to 3.44 eV (74% of its binding energy). In 69 cases, VASP's r²SCAN binding energy on the same structures differed by 0.03 eV on average (0.5%).", "notes": ["The lone interstitial: In HSE06's charge −1 it brings the new bonds Hf56–F199, Hf83–F199, Hf91–O153 and Hf93–O130.", "Bare: No vacancy was annealed. An ionic glass can close up around an ionised one, so charge +2 may reach lower forms, which would raise its levels. In two bulk cells of amorphous IGZO, anneals gained 0.5 to 0.9 eV, though much of that may have been the glass's own ageing.", "Bare: The defect may have further levels in its own layer's wider gap, since a charge whose orbital lies in the bands of monolayer MoS₂ can't be kept on it here.", "Bare: At a level outside the gap of monolayer MoS₂, one of the two charges would in time give its carrier to those bands. It stays at the defect here, since this thin cell's gap is wider or its own atoms hold it.", "With the passivant: Other charges were tried only in r²SCAN, which gave none that HSE06 took up. This cell can't show a shallow level.", "With the passivant: The defect may have further levels in its own layer's wider gap, since a charge whose orbital lies in the bands of monolayer MoS₂ can't be kept on it here."], "conventions": "Edges, levels and orbitals count from each functional's own valence edge of monolayer MoS₂, where that layer comes nearest to the bare defect, though a lone interstitial inside that layer counts from the edge at its own place. A built-in field makes that edge vary with depth, which moves any energy that changes the charge. A binding energy is what it takes to remove the passivant, and a reaction energy is negative where passivation gives energy off. An energy at an edge or at mid-gap has the Fermi level there in monolayer MoS₂, and each defect in its lowest held charge. Atoms keep their numbers in the clean stack, added ones follow those, and z runs across the layers. Each near atom is at its periodic image nearest the defect, so a bond may cross the cell's edge. An IAO charge is an atom's charge in our DFT code's intrinsic atomic orbitals.", "band_edges_eV": {"HSE06": {"monolayer MoS₂": {"valence": 0.0, "conduction": 2.12}, "amorphous HfO₂": {"valence": -0.84, "conduction": 4.71}}, "HISS": {"monolayer MoS₂": {"valence": 0.0, "conduction": 2.14}, "amorphous HfO₂": {"valence": -1.27, "conduction": 5.08}}, "TASK": {"monolayer MoS₂": {"valence": 0.0, "conduction": 1.76}, "amorphous HfO₂": {"valence": -0.37, "conduction": 4.94}}, "r²SCAN": {"monolayer MoS₂": {"valence": 0.0, "conduction": 1.73}, "amorphous HfO₂": {"valence": -0.44, "conduction": 3.98}}}, "binding_energy_eV": {"against a free F atom": {"with both in charge +1": {"HSE06": 6.94, "HISS": 6.97, "r²SCAN": 7.19}, "at the valence edge": {"HSE06": 4.81, "HISS": 4.75, "r²SCAN": 5.45}, "at mid-gap": {"HSE06": 5.87, "HISS": 5.82, "r²SCAN": 6.31}, "at the conduction edge": {"HSE06": 6.93, "HISS": 6.89, "r²SCAN": 7.18}}, "against interstitial F, as found at one place 5.1 Å into the amorphous HfO₂": {"at the valence edge, where HSE06 gives that the charge −1": {"HSE06": 3.54, "r²SCAN": 3.44}, "at mid-gap, where HSE06 gives that the charge −1": {"HSE06": 3.54, "r²SCAN": 3.44}, "at the conduction edge, where HSE06 gives that the charge −1": {"HSE06": 3.54, "r²SCAN": 3.44}}}, "reaction_energy_at_mid-gap_eV": {"exchanging atoms with F₂ molecules": {"HSE06": -5.09, "HISS": -5.17, "r²SCAN": -5.45}, "from HF, giving off 1/2 H₂": {"HSE06": -2.19, "HISS": -2.13, "r²SCAN": -2.64}}, "effect on the gap of monolayer MoS₂": {"bare, it has the charge +2 across the gap, as a fixed charge or an ionised donor; with the passivant, it has the charge +1 across the gap, as a fixed charge or an ionised donor": ["HSE06", "HISS", "r²SCAN"]}, "lowest_held_charges_as_the_Fermi_level_rises_through_that_gap": {"bare": {"HSE06": ["+2"], "HISS": ["+2"], "TASK": ["+2"], "r²SCAN": ["+2"]}, "passivated": {"HSE06": ["+1"], "HISS": ["+1"], "r²SCAN": ["+1"]}}, "charge_transition_levels_eV": {"bare": {"+2/+1": {"HSE06": 2.13, "HISS": 2.22, "TASK": 2.04, "r²SCAN": 1.74}}, "passivated": "No deep level was found."}, "agreement_of_the_functionals": {"spread_of_the_binding_energy_at_mid-gap": "0.49 eV, or 8% of HSE06's binding energy", "all_give_the_reaction_with_the_elements_one_sign": true, "all_give_one_effect_on_the_gap": true}, "bare_at_mid-gap_in_HSE06": [{"charge": "+2", "net_spin_moment_mu_B": 0, "atoms": [{"atom": "Hf75", "bonds_angstrom": {"O128": 1.942, "O139": 1.953, "O160": 1.973, "O143": 2.065, "O95": 2.169}, "iao_charge": 1.46, "iao_charge_in_the_clean_stack": 1.46}, {"atom": "Hf83", "bonds_angstrom": {"O145": 1.895, "O153": 2.02, "O108": 2.047, "O148": 2.058, "O129": 2.123}, "iao_charge": 1.53, "iao_charge_in_the_clean_stack": 1.56}, {"atom": "Hf69", "bonds_angstrom": {"O160": 1.908, "O129": 2.018, "O124": 2.071, "O178": 2.094, "O190": 2.123}, "iao_charge": 1.54, "iao_charge_in_the_clean_stack": 1.56}], "distances_across_the_defect_angstrom": {"Hf75–Hf69": 3.4, "Hf83–Hf69": 3.8, "Hf75–Hf83": 3.95}, "largest_move_of_a_host_atom_angstrom": {"within 5 Å": 0.42, "beyond": 0.22}, "included_correction_for_periodic_images_eV": 0.23}], "passivated_in_HSE06": [{"charge": "+1", "net_spin_moment_mu_B": 0, "atoms": [{"atom": "F199", "bonds_angstrom": {"Hf83": 2.048, "Hf75": 2.072}, "bond_angles_degrees": [139.0], "iao_charge": -0.46}], "new_bonds_angstrom": {"Hf75–F199": 2.07, "Hf83–F199": 2.05}, "largest_move_of_a_host_atom_angstrom": {"within 5 Å": 0.27, "beyond": 0.13}, "included_correction_for_periodic_images_eV": 0.06, "near_atoms_angstrom": {"F199": [0.0, 0.0, 0.0], "Hf83": [0.6, -0.83, 1.77], "Hf75": [0.49, 1.6, -1.22], "O148": [-0.07, -2.55, 0.77], "O129": [2.48, -1.07, 0.68], "O128": [-1.18, 1.28, -2.19], "O126": [-2.78, -0.6, -0.12], "O160": [1.78, 0.51, -2.24], "O143": [0.0, 2.95, 0.33], "O153": [-1.19, -0.58, 2.68], "O95": [2.36, 1.86, 0.01], "O108": [1.27, 0.95, 2.56], "O127": [-1.25, -1.6, -2.25], "O132": [-2.13, 1.88, 1.07], "Hf69": [2.74, -0.87, -1.31], "Hf70": [-2.5, -0.13, -2.02], "O190": [1.41, -2.51, -1.56]}}], "charges_tried_and_not_held_with_the_passivant": {"r²SCAN": {"0": "an electron lay in the stack's own empty states, wholly or in part"}}, "run_times": ["r²SCAN relaxation in our DFT code, 15 runs (197 to 199 atoms): 98 to 1,201 s each on 16 vCPUs (AMD EPYC, Intel Xeon).", "search of the defect's forms with the learned potential PET-MAD, 6 runs (197 to 199 atoms): 137 to 400 s each on 16 vCPUs (AMD EPYC, Intel Xeon).", "r²SCAN single point with a search for lower states in our DFT code, 4 runs (197 to 199 atoms): 414 to 940 s each on 16 vCPUs (AMD EPYC, Intel Xeon).", "r²SCAN rough single points on the proposed forms in our DFT code, 10 runs (197 to 199 atoms): 49 to 210 s each on 16 vCPUs (AMD EPYC, AMD EPYC 9755, Intel Xeon, Intel Xeon 6975P-C).", "relaxations with a learned potential, and not DFT, 8 runs (197 to 199 atoms): 7 to 17 s each on one shared H100.", "HSE06 relaxation in our DFT code, 6 runs (197 to 199 atoms): 492 to 5,091 s each on 16 vCPUs (AMD EPYC, Intel Xeon).", "HSE06 single point with a search for lower states in our DFT code, 4 runs (197 to 198 atoms): 49 to 158 s each on one H200.", "HSE06 relaxation in our DFT code (197 atoms): 44 s on one H200.", "HISS single point with a search for lower states in our DFT code, 2 runs (197 atoms): 68 to 80 s each on one H200.", "HISS single point with a search for lower states in our DFT code, 2 runs (198 atoms): 92 to 97 s each on one H100.", "TASK single point with a search for lower states in our DFT code, 3 runs (197 to 198 atoms): 311 to 507 s each on 16 vCPUs (AMD EPYC).", "r²SCAN relaxation in our DFT code, 5 runs (198 atoms): 14 to 28 s each on one H100.", "r²SCAN single point with a search for lower states in our DFT code (198 atoms): 25 s on one H100.", "HSE06 relaxation in our DFT code, 2 runs (198 to 199 atoms): 23 to 29 s each on one H100.", "HSE06 single point with a search for lower states in our DFT code (198 atoms): 56 s on one H100.", "HSE06 single point with a search for lower states in our DFT code (199 atoms): 1,063 s on 32 vCPUs (AMD EPYC)."]}